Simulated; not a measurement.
{"formula": "Na2TlPuCl8", "space_group": "P2/m", "property": "refractive index and optical absorption", "method": {"name": "r²SCAN+rVV10 by independent particles, moved to HSE06's gap, without excitons, local fields, phonons or spin–orbit coupling", "program": "dft", "known_error": "In our test on PbTe, whose gap spin–orbit coupling nearly closes, this method falsely made it a solar cell of 28% efficiency."}, "notes": ["Spin–orbit coupling, which is left out, splits a partly filled f shell, and may change the gap and this spectrum markedly.", "The onsets share the error of HSE06's gap. We have no test on such magnets, and in our tests on four magnetic dioxides of actinides HSE06 missed the measured gap by 0.3 eV on average.", "The remaining notes are on the crystal's structure and ground state.", "A partly filled 5f shell has several states in r²SCAN, and a calculation can end in one that is up to 0.1 eV per atom above the lowest, with another gap and another ranking of the magnetic orders.", "r²SCAN puts the filled 5f levels of plutonium too high and the empty ones too low, so the real gap may be much wider than r²SCAN's, as it was by 1.5 to 2 eV in our tests of three dioxides.", "With spin–orbit coupling a gap in r²SCAN+rVV10 is usually too narrow, so it needn't be nearer the real one than the gap without.", "r²SCAN+rVV10 can choose the wrong magnetic order, or give one to a crystal that really has none."], "caution": "Some of these results are doubtful; see the notes after them.", "structure": {"cell": {"a": 6.165, "b": 8.294, "c": 6.328, "beta": 92.69}, "sites": [["Na", "2i", 0, 0.2482, 0], ["Tl", "1g", 0.5, 0, 0.5], ["Pu", "1h", 0.5, 0.5, 0.5], ["Cl", "2m", 0.2562, 0, 0.1727], ["Cl", "2n", 0.2396, 0.5, 0.1548], ["Cl", "4o", 0.267, 0.2428, 0.654]], "relaxed_in": "r²SCAN+rVV10", "starting_structure": "a calculated one from the Alexandria database"}, "values": {"refractive_index_at_long_wavelengths": 1.79, "electronic_permittivity": 3.19, "refractive_index_at_589_nm": 1.87, "refractive_index_at_589_nm_by_polarisation": {"at 29° from a": 1.77, "at 32° from c": 1.88, "along b": 1.96}, "birefringence_at_long_wavelengths": 0.106, "birefringence_at_589_nm": 0.186, "abbe_number": null, "onset_of_direct_absorption_at_1_per_μm_eV": 2.25, "onset_above_band_gap_eV": 0.27, "onset_of_direct_absorption_at_10_per_μm_eV": 4.79, "direct_absorption_at_589_nm_per_μm": 0.31, "efficiency_of_an_ideal_solar_cell_0.5_μm_thick_by_direct_absorption_percent": 14.6}, "ground_state": {"method": "r²SCAN+rVV10", "program": "dft", "energy_above_hull_meV_per_atom": 50, "magnetic_order": "antiferromagnetic", "kind_of_order_is_decided_in_this_method": false}, "notes_on_the_results": {"notes": ["Spin–orbit coupling takes much of r²SCAN+rVV10's gap, so this spectrum, which lacks it, may be far from the real one.", "Every transition is moved up by 1.76 eV, which makes the least direct gap 1.97 eV, as in HSE06. That is also its band gap.", "The transition across r²SCAN+rVV10's least direct gap is forbidden or nearly so: its Kane energy 2|p|²/m is under 0.01 eV. No transition at that point up to 3.0 eV higher has a mean Kane energy of 1 eV.", "Some polarisation reaches 1 per μm at 2.22 eV, and at 2.52 eV all of them do, a spread of 0.30 eV. The first polarisation lies along b and the last at 27° from a, 90° apart.", "Up to 9 eV, the mean ε₂, smoothed by 0.1 eV, has 5 peaks, of which the lowest in energy and the most prominent are 0.34 at 2.6 eV, 0.67 at 3.3 eV, 2.6 at 6.9 eV and 1.7 at 8.4 eV.", "Light of 589 nm lies above the direct gap, so the index there is the real part of a complex one, which we haven't tested and which can change fast with the wavelength. The mean index rises by 0.0259 from 656 to 486 nm, for an Abbe number of 33.7, which doesn't count, since the crystal absorbs at or near those wavelengths.", "Sunlight (AM1.5G) offers 15.2 mA/cm² above the band gap of 1.97 eV, of which a film 500 nm thick on a mirror, with no reflection at its front, absorbs 9.5. With only the radiative loss of a perfect absorber with that gap, a film's efficiency would be 14.6%. That is as uncertain as the absorption near the edge.", "The shift exceeds the gap that it corrects, so the strength of the absorption near the edge is uncertain. Where that absorption is strong, the index is uncertain too, even at long wavelengths. In a magnet one shift for all transitions is crude, and those within an ion's own shell, which colour many such crystals, are missing. With Tl and Pu, spin–orbit coupling could lower the edge by anything from almost nothing to about 1.2 eV, and no value from this spectrum is corrected for that. If p, d or f levels of Tl and Pu form a band edge, spin–orbit coupling mixes them, which can brighten a weak or forbidden transition, though not one that parity forbids, and can shrink the spread between polarisations. r²SCAN+rVV10 misplaces the f levels of Pu, so the transitions from or to them are unreliable.", "The remaining notes are on the crystal's structure and ground state.", "The crystal's relaxation moved far from the starting structure.", "The ground state's moments on plutonium are the spins alone, without the orbital moments that spin–orbit coupling brings. The real moments on plutonium, and their order, may be quite different, or they may vanish.", "The magnetic order is undecided, since the lowest states are too close to rank with confidence."]}, "run_times": {"this_property": ["HSE06 single point with band energies, 2 runs (24 atoms, 12 k-points, bands at 5 k-points, spin-polarised): 6.6 to 7.6 min each on 32 vCPUs (Intel Xeon).", "PBEsol+U single point, 2 runs (24 atoms, 5 k-points, spin-polarised): 20 to 23 s each on 4 vCPUs (Intel Xeon).", "PBEsol+U search for the lowest filling of the orbitals (24 atoms, 5 k-points, spin-polarised, light settings): 84 s on 4 vCPUs (Intel Xeon).", "r²SCAN+rVV10 single point with independent-particle optics, 2 runs (24 atoms, 63 k-points, spin-polarised): 1.9 min (1 k-point for the optics, 55 empty bands) and 43 min (140 empty bands, k·p interpolation between the k-points) on 16 vCPUs (Intel Xeon).", "Together these used 20 vCPU-hours."]}}